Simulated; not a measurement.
{"material": "amorphous Co₄₁B₂₄P₂₀Fe₁₅", "nominal_atomic_percent": {"B": 24.0, "Co": 41.0, "Fe": 15.0, "P": 20.0}, "how_its_cells_were_made": "The learned potential PET-OMat-S 1.0 cooled 4 melts of about 100 atoms (starting temperature 2000 to 2500 K) at 56 to 69 K/ps, with its pressure corrected to DFT's, to 45% of their starting temperature, and then to 300 K in a few ps. VASP, in r²SCAN at one k-point, with collinear spin from a ferromagnetic start, then relaxed each glass's atoms and volume at 0 K. So fast a quench leaves more disorder than a real glass has, and the composition may really crystallise or unmix.", "cell": "Number 3 of 4. One cell's values scatter about the glass's.", "atoms_in_the_cell": {"B": 24, "Co": 40, "Fe": 15, "P": 20}, "structure": {"method": "A learned potential's quench, relaxed in r²SCAN by VASP.", "cubic_cell_side_angstrom": 9.925, "positions_angstrom": {"B": [[1.48, 5.38, 7.63], [8.41, 9.73, 9.34], [3.98, 7.27, 3.1], [1.03, 9.83, 3.99], [0.88, 6.98, 2.63], [3.7, 4.83, 5.2], [9.33, 7.11, 7.5], [0.87, 7.18, 0.94], [0.25, 4.64, 9.08], [5.0, 3.69, 4.47], [6.48, 7.54, 7.92], [5.51, 4.62, 1.68], [4.29, 5.85, 6.51], [3.7, 4.77, 1.32], [6.21, 4.46, 3.32], [0.08, 9.44, 0.17], [2.43, 4.59, 2.49], [6.13, 7.23, 9.58], [2.08, 0.03, 2.59], [8.94, 5.62, 0.09], [1.12, 7.33, 7.08], [7.09, 7.49, 1.1], [8.47, 8.72, 1.0], [1.61, 7.18, 5.42]], "Co": [[0.59, 4.93, 1.17], [8.15, 7.5, 9.18], [7.24, 8.75, 2.7], [0.56, 6.62, 9.01], [0.77, 3.46, 7.62], [9.81, 1.37, 9.24], [4.97, 9.91, 2.87], [6.58, 9.32, 0.25], [3.06, 3.21, 3.99], [5.51, 2.66, 2.72], [8.64, 2.63, 6.5], [7.24, 9.33, 7.56], [4.22, 5.25, 3.18], [5.61, 5.76, 8.0], [6.91, 5.51, 0.33], [0.39, 8.96, 2.08], [2.2, 1.28, 7.77], [8.97, 0.07, 4.04], [2.51, 3.05, 1.34], [4.64, 8.29, 8.77], [8.76, 3.42, 2.53], [8.89, 6.79, 1.76], [5.39, 7.71, 6.3], [0.74, 1.55, 2.87], [2.04, 8.45, 9.86], [7.08, 3.14, 4.57], [5.14, 1.72, 5.07], [1.11, 2.0, 5.43], [2.1, 8.16, 3.71], [4.73, 4.18, 9.71], [2.65, 6.53, 1.72], [4.73, 1.63, 0.51], [2.97, 6.75, 7.72], [0.99, 9.21, 5.85], [3.58, 6.87, 5.02], [4.99, 2.42, 7.8], [0.14, 5.75, 6.06], [9.92, 9.01, 8.1], [1.79, 5.61, 4.03], [2.92, 0.56, 4.35]], "Fe": [[8.53, 3.49, 9.88], [2.31, 4.79, 9.42], [4.91, 7.65, 1.32], [1.89, 0.78, 0.64], [9.59, 7.53, 4.27], [8.42, 5.14, 8.07], [6.32, 6.37, 2.64], [4.16, 0.0, 6.74], [6.57, 9.63, 5.13], [7.2, 1.55, 8.92], [8.52, 0.85, 1.53], [3.3, 4.17, 7.24], [7.74, 6.91, 6.43], [7.95, 5.51, 4.06], [5.8, 5.4, 5.22]], "P": [[0.15, 1.17, 7.14], [3.07, 2.69, 9.16], [3.32, 2.07, 6.11], [3.52, 1.59, 2.54], [2.44, 8.92, 7.74], [5.31, 0.43, 8.62], [4.32, 8.9, 4.72], [6.62, 3.83, 8.69], [8.7, 8.92, 5.96], [6.92, 2.37, 1.12], [6.96, 0.99, 3.33], [9.82, 5.21, 3.22], [0.38, 2.68, 1.05], [9.11, 2.24, 4.37], [6.76, 7.43, 4.5], [3.93, 6.29, 9.67], [6.78, 1.53, 6.55], [7.84, 4.63, 6.04], [3.96, 9.51, 0.66], [1.64, 4.11, 5.64]]}}, "density": {"method": "The volume that VASP's r²SCAN gave after the learned potential's quench.", "known_error": "Against 31 measured amorphous metals it was 3% high on average, and its root-mean-square error in a change was 9%.", "g_per_cm3": 6.92}}